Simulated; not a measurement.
{"property": "how strain changes a hop's barrier", "host": "monoclinic ZrO2", "formula": "ZrO2", "defect": "an interstitial Sn", "symbol": "Sn_i", "method": "Plane-wave PAW DFT in our DFT code, in a supercell of 144 sites with one k-point away from Γ, Gaussian smearing of 0.01 eV and no symmetry, at 0 K and without vibrations, dispersion or spin–orbit coupling. The starts are the lowest form and the highest saddle of the lowest path for long-range travel that a search with elastic bands had found in r²SCAN, without strain and with an older build. r²SCAN relaxed the atoms to 0.005 eV/Å without strain, and to 0.01 at each strain of the series. The saddle, to twice those forces, came from a minimum-mode search that tested its curvature and order once but not its ends, and was mostly followed by relaxations across that mode and our own Newton steps along it. HSE06 and PBEsol each moved the atoms again, without strain. Each method has its own lattice and elastic constants, and its cutoff's middle is 570 eV in r²SCAN, 510 eV in HSE06 and 510 eV in PBEsol. Each relaxed cell was searched for lower electronic states. A strained one starts from the unstrained structure and magnetic order, so another form may come lower under strain. Dipoles come from the stress less the perfect supercell's, averaged over the defect's own symmetry.", "known_error": "This kind missed its check against measurements. The main methods missed five measured migration volumes, all small, by 93% of their mean size on average. Only one was in a host with a gap, germanium, where r²SCAN has the right sign but over twice the size. No saddle's anisotropy was checked. A migration volume can depend on the supercell's size, mostly in oxides and Ge. In r²SCAN a larger supercell changed 13 of 77 migration volumes by over 10% and 0.5 Å³, with a median of 19% among those. Ten of them were among the 32 in oxides, and two among the five in Ge.", "definitions": "Strain and stress are positive in tension. The conventional cell's a lies along x and its b in the plane of x and y, and tensors are listed as xx, yy, zz, yz, xz and xy. The elastic dipole is minus the formation energy's slope in the strain, with the atoms' chemical potentials fixed. The relaxation volume is that energy's slope in the pressure, where 1 Å³ is 6.24 meV/GPa. It's the crystal's change of volume at a fixed number of sites. An atom's listed neighbours are only its nearest, and may leave out bonds that are over about a tenth longer. The barrier is the saddle's energy over the lowest form's, which needn't lie beside it, and leaves out the defect's formation. The migration dipole is the saddle's less the mean over the lowest form's orientations, and a positive migration volume means that pressure raises the barrier. Under biaxial strain the crystal is a film on the named plane with a free face, and under uniaxial stress a bar along the named direction with free sides, both by linear elasticity.", "notes": ["Another saddle on the path lay within 0.15 eV of this one, and could become the highest under strain.", "This charge needn't be the stable one at a given Fermi level.", "The series changes the barrier by more than the margin at which the search met another path's top. No such rival was strained, so at the larger strains this needn't be the barrier to travel.", "Without strain, one such path runs only along one line, or any equivalent one, and the search found none as low that spreads further."], "host_crystal": {"space_group": "P2_1/c", "a_b_c_Å": {"r²SCAN": [5.153, 5.225, 5.33], "HSE06": [5.15, 5.197, 5.323], "PBEsol": [5.128, 5.211, 5.296]}, "β_in_r²SCAN_degrees": 99.4, "volume_per_atom_Å3": {"r²SCAN": 11.8, "HSE06": 11.71, "PBEsol": 11.63}, "bulk_modulus_GPa": {"r²SCAN": 176, "HSE06": 203, "PBEsol": 170}, "elastic_constants_in_r²SCAN_GPa": {"C11": 320, "C12": 175, "C13": 88, "C15": 48, "C22": 399, "C23": 166, "C25": -6, "C33": 248, "C35": 9, "C44": 86, "C46": -10, "C55": 89, "C66": 130}, "band_gap_eV": {"r²SCAN": 4.15, "HSE06": 5.3, "PBEsol": 3.59}, "gap_under_pressure_meV_per_GPa": {"r²SCAN": 0.8, "HSE06": -3.6, "PBEsol": 6.0}}, "lowest_form": {"charge": 0, "net_spin_μB": 0, "structure_in_r²SCAN": {"point_group_within_0.1_Å": "-1", "in_words": "One Sn lies between the sites, with 4 O at 2.23 to 2.29 Å, 2 Zr at 2.59 Å and 2 Zr at 2.99 Å. The host's other largest moves are Zr by 0.33 Å, Zr by 0.33 Å, O by 0.31 Å and O by 0.30 Å.", "nearest_atoms_Å": ["Sn 0.00 0.00 0.00", "O 0.11 1.07 -1.96", "O -0.12 -1.07 1.96", "O -0.58 1.98 0.98", "O 0.58 -1.98 -0.98", "Zr -1.96 0.17 1.68", "Zr 1.96 -0.17 -1.68", "Zr -1.29 2.47 -1.07", "Zr 1.29 -2.47 1.07"]}, "Bader_charges_and_volumes_in_r²SCAN": "Sn +0.68 e and 16.9 Å³; the perfect host's O -1.34 e and 12.7 Å³; the perfect host's Zr +2.69 e and 10.0 Å³", "elastic_dipole_eV": {"r²SCAN": [25.9, 28.1, 16.3, -0.4, -7.3, 1.5], "HSE06": [26.6, 28.9, 15.7, -0.2, -7.6, 1.6], "PBEsol": [23.3, 25.4, 16.5, 0.0, -7.6, 1.0]}, "relaxation_volume_Å3": {"r²SCAN": 20.7, "HSE06": 18.4, "PBEsol": 21.0}}, "saddle": {"charge": 0, "net_spin_μB": 0, "structure_in_r²SCAN": {"point_group_within_0.1_Å": "1", "in_words": "One Sn lies between the sites, with 3 O at 2.09 to 2.23 Å and 5 Zr at 2.72 to 2.98 Å. One O has 1 Sn at 2.09 Å and 2 Zr at 2.14 to 2.17 Å, and lies 0.75 Å from a site of O, which in the perfect crystal has 3 neighbours at a mean 2.09 Å. The host's other largest moves are Zr by 0.72 Å, O by 0.62 Å, O by 0.40 Å and Zr by 0.36 Å.", "nearest_atoms_Å": ["O 0.67 0.80 -0.06", "Sn -0.67 -0.80 0.06", "O 0.66 -2.27 0.77", "Zr 2.19 -0.70 0.14", "Zr -1.08 1.88 0.66", "O -2.15 -2.33 -0.61", "Zr -0.21 -0.49 -2.60", "Zr -3.44 -0.79 0.24", "O 1.46 -1.30 -1.81", "Zr -1.19 -3.67 0.65"]}, "Bader_charges_and_volumes_in_r²SCAN": "Sn +0.74 e and 16.5 Å³; O -1.30 e and 12.5 Å³", "elastic_dipole_eV": {"r²SCAN": [41.2, 38.1, 27.5, -1.1, -0.6, 4.8], "HSE06": [41.8, 38.4, 28.3, -1.1, -1.1, 4.9], "PBEsol": [38.9, 36.4, 25.9, -1.1, 0.3, 4.5]}, "relaxation_volume_Å3": {"r²SCAN": 30.8, "HSE06": 27.8, "PBEsol": 30.0}}, "hop": {"largest_moves_between_its_ends": "Sn by (-1.1, 0.1, -2.5) Å and Zr by (0.8, -0.3, -1.3) Å", "barrier_eV": {"r²SCAN": 2.16, "HSE06": 2.09, "PBEsol": 2.25}, "migration_dipole_eV": {"r²SCAN": [15.3, 10.0, 11.2, -1.1, 6.8, 4.8], "HSE06": [15.2, 9.5, 12.6, -1.1, 6.5, 4.9], "PBEsol": [15.7, 11.1, 9.4, -1.1, 7.9, 4.5]}, "migration_volume_Å3": {"r²SCAN": 10.0, "HSE06": 9.5, "PBEsol": 9.0}, "slopes_of_the_barrier": {"meV_per_%_of_biaxial_strain": {"(0 0 1)": {"r²SCAN": -116, "HSE06": -100, "PBEsol": -150}}, "meV_per_%_of_strain_under_uniaxial_stress": {"[1 0 0]": {"r²SCAN": -67, "HSE06": -63, "PBEsol": -60}}}, "classical_rates_with_an_assumed_prefactor_of_1e13_per_s": {"at_400_°C": {"log10_of_hops_per_s": {"r²SCAN": -3.2, "HSE06": -2.7, "PBEsol": -3.9}, "factor_at_1_GPa_of_pressure": {"r²SCAN": 0.34, "HSE06": 0.36, "PBEsol": 0.38}, "range_of_the_methods_in_decades": 1.2}}}, "agreement_of_the_methods": "Each of the defect's volumes and slopes has 3 methods. Of the 5 that aren't close to zero, they agree on every sign, and their range is a median 12% of the largest size. With r²SCAN in VASP at 600 eV, on the same lattice, elastic constants and k-points, the migration volume is 10.0 Å³ against 10.0, which differs by 0% of the host's volume per atom. Its dipole's components change by up to 0.1 eV and its principal values by 0.1, of at most 21.3.", "series_in_r²SCAN": {"hydrostatic_pressure": {"volume_change_%": [-1.5, 0.0, 1.5], "pressure_GPa": [2.44, 0.0, -2.84], "lowest_form": {"change_in_formation_energy_meV": [351, 0, -335], "mean_distance_from_Sn_to_its_4_nearest_O_Å": [2.257, 2.26, 2.263]}, "saddle": {"change_in_formation_energy_meV": [494, 0, -509], "mean_distance_from_Sn_to_its_3_nearest_O_Å": [2.135, 2.141, 2.151]}, "barrier_eV": [2.304, 2.162, 1.987]}, "biaxial_strain_on_(0 0 1)": {"strain_%": [-2.0, -1.0, 0.0, 1.0, 2.0], "stress_GPa": [-7.99, -4.03, 0.0, 3.92, 7.67], "volume_change_per_unit_strain": 0.99, "lowest_form": {"change_in_formation_energy_meV": [869, 414, 0, -394, -774], "mean_distance_from_Sn_to_its_4_nearest_O_Å": [2.266, 2.262, 2.26, 2.258, 2.259]}, "saddle": {"change_in_formation_energy_meV": [897, 492, 0, -530, -1075], "mean_distance_from_Sn_to_its_3_nearest_O_Å": [2.155, 2.142, 2.141, 2.146, 2.155]}, "barrier_eV": [2.19, 2.24, 2.162, 2.025, 1.86]}, "uniaxial_stress_along_[1 0 0]": {"strain_%": [-1.0, 0.0, 1.0], "stress_GPa": [-2.08, 0.0, 2.22], "volume_change_per_unit_strain": 0.52, "lowest_form": {"change_in_formation_energy_meV": [169, 0, -174], "mean_distance_from_Sn_to_its_4_nearest_O_Å": [2.263, 2.26, 2.257]}, "saddle": {"change_in_formation_energy_meV": [233, 0, -244], "mean_distance_from_Sn_to_its_3_nearest_O_Å": [2.138, 2.141, 2.146]}, "barrier_eV": [2.225, 2.162, 2.092]}}, "run_times": ["r²SCAN relaxation and search for lower states of the perfect supercell, in our DFT code (144 atoms): 147 s on 8 vCPUs (AMD EPYC).", "r²SCAN relaxation and search for lower states, in our DFT code (145 atoms): 889 s on 8 vCPUs (Intel Xeon).", "r²SCAN relaxations and searches for lower states under strain of the perfect supercell, in our DFT code, 3 runs (144 atoms): 333 to 593 s each on 8 vCPUs (AMD EPYC).", "r²SCAN relaxations and searches for lower states under strain, in our DFT code (145 atoms): 2,680 s on 8 vCPUs (AMD EPYC).", "r²SCAN saddle search and search for lower states, in our DFT code (145 atoms): 1,853 s on 8 vCPUs (Intel Xeon).", "r²SCAN saddle searches and searches for lower states under strain, in our DFT code (145 atoms): 10,157 s on 8 vCPUs (Intel Xeon).", "HSE06 relaxation and search for lower states of the perfect supercell, in our DFT code (144 atoms): 37 s on one H200.", "HSE06 relaxation and search for lower states, in our DFT code (145 atoms): 47 s on one H100.", "HSE06 saddle search and search for lower states, in our DFT code (145 atoms): 65 s on one H100.", "PBEsol relaxation and search for lower states of the perfect supercell, in our DFT code (144 atoms): 89 s on 8 vCPUs (AMD EPYC).", "PBEsol relaxation and search for lower states, in our DFT code (145 atoms): 394 s on 8 vCPUs (Intel Xeon).", "PBEsol saddle search and search for lower states, in our DFT code (145 atoms): 299 s on 8 vCPUs (AMD EPYC)."]}